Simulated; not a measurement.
{"formula": "Be2SeS", "space_group": "I-42d", "property": "point defect", "of": {"defect": "Be vacancy"}, "method": {"name": "HSE06 supercell at one k-point, with the atoms held where r²SCAN left them after a search in PBEsol, and corrected for its size", "program": "VASP 6.6.1, with our DFT code for the band gap and the permittivities, and pydefect 0.10.1 for the correction", "known_error": "This sort of defect wasn't checked systematically, but donors' levels deeper than 0.1 eV were 0.3 eV from measured ones on average, and anion vacancies' 0.5 eV; it binds localised holes less deeply than our study in r²SCAN, by up to 2 eV in the widest gaps."}, "notes": ["At a charge of 0 or above, the vacancy's holes can bond the anions around it in many ways. So further starting structures brought those anions together, or moved one towards the empty site. The most promising new structures, if any, were also relaxed in r²SCAN, and count where it finds them clearly lower. A still lower one isn't ruled out.", "The remaining notes are on the crystal's structure and ground state.", "The gap in r²SCAN is typically 20 to 30% too narrow, by our tests."], "caution": "Some of these results are doubtful; see the notes after them.", "values": {"host_band_gap_eV": 3.7, "stable_charges": [0, -1, -2], "further_charges_may_be_stable": true, "transition_levels": [{"charges": "0/-1", "above_valence_band_eV": null, "below_conduction_band_eV": null}, {"charges": "-1/-2", "above_valence_band_eV": 1.44, "below_conduction_band_eV": 2.26}]}, "structure": {"cell": {"a": 5.015, "c": 10.022}, "sites": [["Be", "8d", 0.268, 0.25, 0.125], ["Se", "4a", 0, 0, 0], ["S", "4b", 0, 0, 0.5]], "relaxed_in": "r²SCAN", "starting_structure": "a calculated one from the Alexandria database"}, "ground_state": {"method": "r²SCAN", "program": "our DFT code", "energy_above_hull_meV_per_atom": 10, "magnetic_order": "none"}, "notes_on_the_results": {"notes": ["Charges from +4 to −2 were calculated, in a supercell of 64 atoms whose images lie 10.0 Å apart. There, at one mean-value k-point, away from Γ, VASP relaxed 34 defect structures with PBEsol, and then, with r²SCAN, the best at each charge that the defect held. A relaxation stops, often at its first step in the second functional, once it is predicted to gain under 4 meV more in the first or 8 meV in the second, and that gain is counted. One that runs out of steps may have up to 50 meV left. The size correction (after Kumagai and Oba) uses a static permittivity of 7.3.", "VASP then ran HSE06 on three of the defect's structures and on the perfect cell, with the atoms held. Those are the states that were stable in r²SCAN or might become so, and the hybrid hasn't tested any other charge. The valence-band top is the perfect cell's highest level, moved by r²SCAN's step from its k-point to the true top, and the gap of 3.7 eV is HSE06's by our DFT code.", "As the Fermi level rises through the gap, the defect's charge goes from 0 to −1, then −2. (0/−1) isn't settled: at a charge of 0, a further hole may well be held like the one before it, but this method can't show by how much. (−1/−2) lies 1.44 eV above the valence-band top and 2.26 eV below the conduction-band bottom. It isn't known whether the defect can turn positive.", "Counting from the valence-band top, the study from r²SCAN's energies, in the same gap, has (0/−1) not settled; (−1/−2) at 1.78 eV. That study's energy at a charge of −1 isn't plain r²SCAN's, whose self-interaction tends to spread a carrier. The trapped hole's energy is taken from its orbital, as calculated in the same structure without that carrier.", "At a charge of −2, its 2 nearest S (at first 2.12 Å away) move about 0.05 Å outwards, and its 2 nearest Se (at first 2.22 Å away) move by under 0.05 Å on average. At a charge of −1, with one unpaired electron and 70% of the atoms' spin on two Se, its 2 nearest S (at first 2.12 Å away) move about 0.05 Å outwards, and its 2 nearest Se (at first 2.22 Å away) move by under 0.05 Å on average.", "With self-interaction taken out, the study in r²SCAN traps a hole 1.78 eV from the valence-band top, at a charge of −1. Methods can differ by half an eV or more on such a carrier, even on one structure.", "HSE06 often makes so wide a gap too narrow, by a few tenths of an eV or, in the widest, by over 2 eV, so levels may lie further from one edge or both than is given, and one just inside the true gap may be missed."]}, "run_times": {"this_property": ["Our DFT code, r²SCAN single point (8 atoms, 75 k-points): 5 s on 4 vCPUs (Intel Xeon).", "Our DFT code, HSE06 single point with band energies (8 atoms, 75 k-points, bands at 1 k-point): 10 s on 16 vCPUs (AMD EPYC).", "Our DFT code, r²SCAN single point with band energies (8 atoms, 147 k-points, bands at 4 k-points): 6 s on 4 vCPUs (Intel Xeon).", "Our DFT code, r²SCAN DFPT Γ-point phonons, permittivity and Born charges with their ground state (8 atoms, 75 k-points, further k-points of its own for the field's response): 25 s on 4 vCPUs (AMD EPYC).", "pydefect, finite-size charge corrections, 41 runs: 2 to 4 s each on 4 vCPUs, summing to 93 s.", "Its runs, timed or not, include those on the perfect crystal, and the semilocal search for the defect's structures."]}}